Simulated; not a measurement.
{"formula": "ScAl3", "space_group": "R-3m", "property": "electric field gradients and quadrupole couplings", "method": {"name": "r²SCAN", "program": "dft", "known_error": "In our tests on 74 crystals, 83 quadrupole couplings of various elements lay typically 10% from the measured ones, and within 25% four times in five, though small ones can be far off."}, "notes": ["The gradients are for atoms at rest. Vzz is the tensor's principal value of largest size. A coupling is the size of eQVzz/h, for the isotope's tabulated quadrupole moment Q (Stone, IAEA, INDC(NDS)-0833, 2021). A site's number counts its element's sites in the structure's order."], "caution": "Some of these results are doubtful; see the notes after them.", "values": {"sites": {"Sc1": {"Vzz_1e21_V_per_m2": 1.22, "asymmetry": 0.0, "isotope": "45Sc", "quadrupole_coupling_size_MHz": 6.5, "highest_NQR_line_MHz": 1.39}, "Sc2": {"Vzz_1e21_V_per_m2": 0.45, "asymmetry": 0.0, "isotope": "45Sc", "quadrupole_coupling_size_MHz": 2.41, "highest_NQR_line_MHz": 0.516}, "Al1": {"Vzz_1e21_V_per_m2": 1.66, "asymmetry": 0.23, "Vzz_axis": "at 42° to its shortest bond (to Al)", "isotope": "27Al", "quadrupole_coupling_size_MHz": 5.9, "highest_NQR_line_MHz": 1.75}, "Al2": {"Vzz_1e21_V_per_m2": -0.74, "asymmetry": 0.52, "Vzz_axis": "at right angles to c (towards a neighbouring Sc)", "isotope": "27Al", "quadrupole_coupling_size_MHz": 2.63, "highest_NQR_line_MHz": 0.754}}}, "structure": {"cell": {"a": 5.84, "c": 20.875}, "sites": [["Sc", "3a", 0, 0, 0], ["Sc", "6c", 0, 0, 0.222], ["Al", "9e", 0.5, 0, 0], ["Al", "18h", 0.1576, 0.8424, 0.5555]], "relaxed_in": "r²SCAN", "starting_structure": "a calculated one from the Alexandria database"}, "ground_state": {"method": "r²SCAN", "program": "dft", "energy_above_hull_meV_per_atom": 26, "magnetic_order": "none"}, "notes_on_the_results": {"notes": ["By Löwdin's projections, Al1's p orbital along the axis of Vzz holds 0.65 electrons, and the two across it 0.79 each on average; Al2's p orbital along the axis of Vzz holds 0.79 electrons, and the two across it 0.73 each on average. These counts move charge from anions to cations, so they compare only between sites with like neighbours, and to about 0.03 electron. In our tests an imbalance of under 0.2 electron followed the gradient poorly.", "At Sc1 and Sc2, a coarser mesh of k-points may change the gradient by up to a quarter, or by 0.04 × 10²¹ V/m² where it is small.", "The remaining notes are on the crystal's structure and ground state.", "The crystal lies 26 meV per atom above another structure of this formula, one from the Materials Project in space group Pm-3m."]}, "run_times": {"this_property": ["r²SCAN single point with electric field gradients (12 atoms, 1,323 k-points): 8 s on 16 vCPUs (AMD EPYC).", "r²SCAN single point with electric field gradients (12 atoms, 500 k-points): 13 s on 4 vCPUs (Intel Xeon).", "r²SCAN single point (12 atoms, 500 k-points): 17 s on 4 vCPUs (Intel Xeon).", "Together these used 4.1 vCPU-minutes."]}}